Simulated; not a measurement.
{"formula": "KV4O8", "space_group": "I4/m", "property": "surface energy and work function", "of": {"face": "(1 0 0)", "termination": "half a plane of K, with O at 0.39 Å beneath it as cut"}, "method": {"name": "r²SCAN on a slab", "program": "dft", "known_error": "In our r²SCAN tests on four faces of Fe and Ni, work functions were 0.25 to 1.0 eV too low, and Fe's mean surface energy matched measurement; other magnets' are untested."}, "notes": ["The slab was started in the crystal's magnetic order, and no other was tried at the face.", "The surface stress is rough: in our test on one face of a metal, it went from 0.8 to 1.9 N/m with the mesh and the thickness.", "The moments are sizes, for each element's outermost atoms, however deep those lie. Each is within a sphere whose radius is about 0.4 of its atom's shortest bond, so a change in that bond at the face changes the value by that alone.", "The cut leaves half of one plane on each side, and a face that ends in a whole plane can have very different values.", "The cut breaks 20.5 K–O (2.89 to 3.30 Å) and 6.8 V–O (1.82 Å) bonds per nm², for the two new faces together.", "The slab's atoms weren't shaken in DFT, so any distortion that orders the orbitals at the face may have been missed. In our tests with a U on six faces whose ions have a choice of orbitals, shaking lowered two surface energies, by 12 and 23%.", "The slab is bare and stoichiometric. A learned potential (PET-OMat) chose its cut and starting positions, from which r²SCAN relaxed it, with its middle held. A reconstruction may have been missed, and no other thickness was tried.", "The remaining notes are on the crystal's structure and ground state.", "Without a U, r²SCAN can turn an insulating oxide or halide with moments into a metal.", "r²SCAN can give a metal moments that are too large, or that the real one lacks, and can choose the wrong order."], "caution": "Some of these results are doubtful; see the notes after them.", "values": {"surface_energy_J_per_m2": 0.55, "work_function_eV": 3.74, "tensile_surface_stress_averaged_over_directions_N_per_m": 1.2, "outer_atoms_move_out_from_slab_middle_A": {"K": -0.39}, "moment_within_spheres_of_topmost_atoms_μB": {"V": 0.9}, "their_moment_within_spheres_in_the_crystal_μB": {"V": 0.99}}, "structure": {"cell": {"a": 9.826, "c": 2.98}, "sites": [["K", "2a", 0, 0, 0], ["V", "8h", 0.145, 0.3277, 0], ["O", "8h", 0.0399, 0.666, 0], ["O", "8h", 0.3014, 0.6551, 0]], "relaxed_in": "r²SCAN", "starting_structure": "a calculated one from the Materials Project", "slab": {"atoms": 78, "thickness_A": 14.7, "surface_cell": {"a": 5.96, "b": 9.83, "gamma": 90.0}}}, "ground_state": {"method": "r²SCAN", "program": "dft", "energy_above_hull_meV_per_atom": 12, "magnetic_order": "ferromagnetic", "kind_of_order_is_decided_in_this_method": false}, "notes_on_the_results": {"notes": ["In r²SCAN+U (U = 1 eV on V) the crystal has a gap of 0.31 eV. Here it's relaxed and cut without the U, which our slabs keep only for closed shells, or for magnets with a clear gap. The slab's d or f electrons may still have settled in other orbitals than the crystal's, which isn't checked directly.", "The remaining notes are on the crystal's structure and ground state.", "Another structure of this formula, one from the Materials Project in space group I4/m, which starts out like the crystal and relaxes to a lower minimum, lies 8 meV per atom below the crystal."]}, "run_times": {"this_property": ["The learned potential PET-OMat, first guess at the structure, which DFT may not use (13 atoms): 9 s on 4 vCPUs (AMD EPYC).", "The learned potential PET-OMat, screening and relaxations of candidate slabs, 4 runs: from 80 s (at most 96 atoms, 1 face) to 4.3 min (at most 96 atoms, 13 faces) on 16 vCPUs (AMD EPYC), summing to 9.8 min.", "r²SCAN relaxation in a fixed cell (78 atoms, 28 k-points, spin-polarised, cell with vacuum, 14 steps): 26 s on one H100 GPU.", "r²SCAN relaxation in a fixed cell, 2 runs (spin-polarised, cell with vacuum, 9 steps): 3.4 min (91 atoms, 16 k-points) and 5.3 min (52 atoms, 42 k-points) on 16 vCPUs.", "r²SCAN single point, 6 runs (spin-polarised): from 1.9 min (26 atoms, 840 k-points) to 9.8 min (78 atoms, 60 k-points, cell with vacuum) on 16 vCPUs, summing to 22 min.", "Together these used 11 vCPU-hours and 26 s of an H100.", "These runs were for 3 cuts of its faces together."]}}